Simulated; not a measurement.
{"formula": "Pd", "space_group": "Fm-3m", "property": "the elastic constants, and the bulk, shear and Young's moduli", "method": {"name": "small strains, starting from the crystal as relaxed in LDA", "program": "our DFT code", "run_in": "LDA", "as_run": ["Our DFT code strained the relaxed crystal, in LDA."], "in_general": "The cell is strained slightly along each independent direction, its atoms are relaxed, and the elastic constants are read from the stresses, in the ground state's own method and magnetic order. The moduli are Hill's means for a dense polycrystal at 0 K. They say how a perfect crystal gives at first, and nothing of when it yields or breaks. Our DFT code, VASP or ABINIT gives the forces and stresses, and our own scripts fit the constants to them. Outside our DFT code they also relax the atoms, and they correct VASP's stress for its cutoff."}, "notes": ["Our DFT code strained the relaxed crystal, in LDA."], "values": {"bulk_modulus_in_GPa": 228, "shear_modulus_in_GPa": 56, "Young's_modulus_in_GPa": 156}, "structure": {"cell": {"a": 3.839}, "sites": [["Pd", "4a", 0, 0, 0]], "relaxed_in": "LDA", "starting_structure": "a measured one from the Crystallography Open Database"}, "notes_on_the_results": {"notes": ["Elastic constants in GPa (atoms relaxed under strains of about 2%): C₁₁ = 274, C₁₂ = 205, C₄₄ = 78.3.", "A polycrystal, by Hill's mean: bulk modulus 228 GPa, shear modulus 56.1 GPa, Young's modulus 156 GPa, Poisson's ratio 0.39."]}, "run_times": {"this_calculation": ["Our DFT code, LDA relaxation in a fixed cell for the elastic constants, 2 runs (1 atom, 30×30×30 k-mesh, 1 step): 7 to 8 s each on 4 vCPUs (AMD EPYC)."]}}